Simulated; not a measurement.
{"formula": "CuTe2Br", "space_group": "P2_1/c", "property": "orbital make-up of the electronic states", "method": {"name": "r²SCAN+rVV10, with Löwdin's projections of the states", "program": "our DFT code", "known_error": "In our tests on 61 crystals, our DFT code and VASP agreed within 0.05 eV on a centre and 1 point on a share nine times in ten, but another choice of orbitals often changes a share by 10 to 60% of itself, and typically moves a centre by 0.1 eV, or by 0.3 for an early metal's d and 0.7 for a metal's p."}, "notes": ["Our DFT code projects the states on free atoms' orbitals, made orthogonal by Löwdin's method, and our own script averages over energy, so counts and shares are approximate.", "A shell's centre is the mean energy of the middle 80% of its filled states, over all its element's atoms, and its marks are the means around their 10% and 90% points. Its count includes its share of the bonds, so a formally empty shell has one too.", "Energies are from the valence-band top, and states are counted down to −12 eV, or −17 for Te 5s, Te 5p and Br 4p. A shell may have gaps between its marks, so its centre is a mean and needn't be a level. Weight in a distant band can pull a mark far out, and the centre too.", "The shares of the highest filled and the lowest empty state are means over any states that are degenerate with them. Those within 0.3 eV can differ, since a flatter band nearby can outweigh that state.", "The rest of the states lies in shells that aren't named, such as most elements' outer s, or in no orbital, as between the atoms. Most metals' empty p shells aren't projected on, so their neighbours' counts and shares take in part of that weight.", "These states are calculated without spin–orbit coupling, which would split Br 4p and Te 5p.", "The remaining notes are on the crystal's structure and ground state.", "r²SCAN+rVV10 puts Cu's and Ag's filled d levels too high, so such a compound's gap is typically 0.6 to 1.1 eV too narrow, and can close."], "structure": {"cell": {"a": 8.346, "b": 5.024, "c": 12.31, "beta": 116.66}, "sites": [["Cu", "4e", 0.1814, 0.1487, 0.25], ["Te", "4e", 0.2727, 0.0054, 0.6396], ["Te", "4e", 0.418, 0.7009, 0.857], ["Br", "4e", 0.0907, 0.0988, 0.8841]], "relaxed_in": "r²SCAN+rVV10", "starting_structure": "a calculated one from the Materials Project"}, "values": {"filled_shells": {"Cu 3d": {"electrons_per_atom": 9.8, "centre_eV": -1.59, "lower_mark_eV": -3.2, "upper_mark_eV": -0.5}, "Te 5s": {"electrons_per_atom": 1.9, "centre_eV": -11.4, "lower_mark_eV": -13.4, "upper_mark_eV": -6.7}, "Te 5p": {"electrons_per_atom": 4.0, "centre_eV": -3.13, "lower_mark_eV": null, "upper_mark_eV": -0.6}, "Br 4p": {"electrons_per_atom": 5.6, "centre_eV": -3.01, "lower_mark_eV": -4.6, "upper_mark_eV": -0.7}}, "shares_within_0.3_eV_of_the_valence_band_top_percent": {"Te 5p": 42, "Cu 3d": 40, "Br 4p": 15, "the rest": 2}, "shares_within_0.3_eV_of_the_conduction_band_bottom_percent": {"Te 5p": 82, "Te 5s": 5, "Br 4p": 4, "Cu 3d": 4, "the rest": 5}, "shares_of_the_highest_filled_state_percent": {"Te 5p": 59, "Cu 3d": 29, "Br 4p": 9, "the rest": 2}, "shares_of_the_lowest_empty_state_percent": {"Te 5p": 83, "Br 4p": 6, "Te 5s": 5, "Cu 3d": 1, "the rest": 4}}, "ground_state": {"method": "r²SCAN+rVV10", "program": "our DFT code", "energy_above_hull_meV_per_atom": 0, "magnetic_order": "none"}, "notes_on_the_results": {"notes": ["Part of Te 5p lies far down, among the s bands, which pull its lower mark down to −6.2 eV, so that isn't given as a value."]}, "run_times": {"this_property": ["Our DFT code, r²SCAN+rVV10 single point with density of states (16 atoms, 72 k-points, 385-point k-mesh for the density of states): 1.8 min on 16 vCPUs (AMD EPYC)."]}}